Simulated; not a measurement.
{"conductor": "CuAl2 (θ phase)", "space_group": "I4/mcm (140)", "shape": "a free-standing wire along [100]", "atoms_in_the_bare_cut's_repeat": "Al84Cu42", "nominal_diameter_nm_at_r²SCAN's_lattice": 1.96, "series": ["The wires of CuAl2 (θ phase) along [100]"], "about": "The ballistic conductance counts the channels that are open along the current, with the atoms at rest. It's the most that this perfect periodic structure could pass, with ideal contacts, and isn't a resistivity: a real line conducts far less once it's longer than a mean free path, and roughness can scatter its surface's states most.", "method": "Plane-wave PAW DFT in VASP, in r²SCAN, PBEsol and RPBE, at 450 eV, with the datasets Al and Cu, about 11 Å of vacuum and no dipole correction. The structure is r²SCAN's, and in PBEsol and RPBE it's scaled evenly to that method's own bulk volume, without being relaxed again. The self-consistent run, which gives the work function, has a Gaussian smearing of 0.06 eV, and k-points that span 60 Å or more. In its fixed potential we took the bands and their slopes at 11 k-points in r²SCAN. Our own script then continued each level linearly across its cell of that mesh, found the chemical potential at 300 K, and averaged the number of open channels over the electrons' energies. The bulk's values are calculated likewise, along the same direction. The nominal diameter and cross-section are those of a cylinder that holds the conductor's atoms at the bulk's mean volume for an atom. The excess energy is at 0 K, over as much of the bulk crystal as its atoms make. 1 fΩ m² is 10⁻¹⁵ Ω m², and one quantum is 77.5 µS.", "structure_found_by": "Of the round cuts of about this diameter through the crystal, we took the one that breaks the fewest bonds for its girth and keeps near the formula, by a count of bonds and not by DFT. It keeps r²SCAN's bulk lattice along its axis, in the shortest repeat. PBEsol relaxed all its atoms, both as cut and from a shaken start with no symmetry. The shaken one ended no lower, to within 28 meV, so r²SCAN then relaxed the other. Longer repeats and other packings weren't searched, so it needn't be the lowest form, and a real wire might reconstruct or break up. r²SCAN's relaxation has 0.1 eV of smearing, and k-points that span 40 Å or more. With those it also tried a start with parallel moments and one with mixed signs. No moment of 0.1 μB stayed that lowers the cell by 3 meV, so the final runs start with no spin.", "tests": "Our sums gave free electrons' exact conductance within 1% in one, two and three dimensions, but they can miscount at a node or a small gap, usually upwards, unless the mesh there is very fine. Several metals' bulk conductances are within about 1% of those that a second code, our DFT code, gave by another method, and CoSi's and CuAl2's within 3%. A finer mesh moved most tested bulks' by at most about 1%. In six wires, of Cu, Ru, Mo, NiAl, CoSi and NbAs, a cutoff of 600 eV, 5 Å more vacuum or denser k-points in the self-consistent run moved r²SCAN's conductance by at most 1.3%, its excess energy by 0.2% and its work function by 0.09 eV (2%). Two other settings matter more. ", "lab_check": "The conductance hasn't been checked against measurements. The work functions missed our check, on 24 clean faces of ten elements, in films of 1.5 nm or more, against Derry, Kern and Worth's recommended values (as arXiv:1902.07811 quotes them). On average r²SCAN's were 0.28 eV (5.9%) off, PBEsol's 0.20 eV (4.2%) and RPBE's 0.41 eV (8.7%), mostly too low, where our mark was 5%. Their changes between faces were 38 to 43% off, against a mark of 35%, though about 89% had the right sign.", "doubts": ["Some of these results are doubtful; see the notes after them."], "results": {"r²SCAN": {"ballistic_conductance_along": {"[100]": {"in_quanta_of_2e2_over_h": 16.0, "per_area_of_the_cross_section_per_fOhm_m2": 0.411, "the_bulk's_per_fOhm_m2": 0.928, "over_the_bulk's": 0.442, "conductivity_over_the_bulk's_if_all_states_had_one_lifetime": 0.21}}, "density_of_states_at_the_chemical_potential_per_eV_and_atom_of_the_conductor": 0.271, "the_bulk's_density_of_states": 0.309, "work_function_eV": 4.36, "excess_energy_eV_per_atom": 0.258, "excess_energy_per_nominal_surface_J_m2": 1.41}, "PBEsol": {"lengths_scaled_by": 1.0025, "ballistic_conductance_along": {"[100]": {"in_quanta_of_2e2_over_h": 16.3, "per_area_of_the_cross_section_per_fOhm_m2": 0.417, "the_bulk's_per_fOhm_m2": 0.954, "over_the_bulk's": 0.437, "conductivity_over_the_bulk's_if_all_states_had_one_lifetime": 0.206}}, "density_of_states_at_the_chemical_potential_per_eV_and_atom_of_the_conductor": 0.288, "the_bulk's_density_of_states": 0.327, "work_function_eV": 4.33, "excess_energy_eV_per_atom": 0.274, "excess_energy_per_nominal_surface_J_m2": 1.49}, "RPBE": {"lengths_scaled_by": 1.0202, "ballistic_conductance_along": {"[100]": {"in_quanta_of_2e2_over_h": 16.2, "per_area_of_the_cross_section_per_fOhm_m2": 0.4, "the_bulk's_per_fOhm_m2": 0.943, "over_the_bulk's": 0.424, "conductivity_over_the_bulk's_if_all_states_had_one_lifetime": 0.202}}, "density_of_states_at_the_chemical_potential_per_eV_and_atom_of_the_conductor": 0.298, "the_bulk's_density_of_states": 0.335, "work_function_eV": 4.19, "excess_energy_eV_per_atom": 0.214, "excess_energy_per_nominal_surface_J_m2": 1.12}}, "agreement_on_the_conductance_per_area": {"[100]": {"range_across_methods_as_percent_of_their_mean": 4, "it_is": "below the bulk's in every method"}}, "inside_the_wire": {"about": "In r²SCAN. The shares of the conductance along [100] weigh each state by its projections on the atoms' spheres, which favour d orbitals.", "a_bond_joins_atoms_of_the_ideal_cut_within_A": 3.06, "percent_of_the_bulk's_bonds_lost": 13, "mean_change_in_a_bond's_length_percent": -0.7, "widest_distance_across_between_nuclei_A": 19.5, "percent_of_atoms_that_lost_a_bond": 38, "percent_of_the_conductance_on_those": 41}, "structure_in_r²SCAN": {"repeat_A": [[5.995, 0.0, 0.0]], "currents'_directions": {"[100]": [1.0, 0.0, 0.0]}, "atoms_A": [["Al", 0.937, 8.788, 12.602], ["Al", 2.06, 6.412, 13.725], ["Al", 3.935, 8.788, 13.725], ["Al", 5.058, 6.412, 12.602], ["Cu", 0.0, 7.6, 14.676], ["Cu", 2.997, 7.6, 11.652], ["Al", 0.967, 6.407, 10.703], ["Al", 2.031, 8.793, 15.624], ["Al", 5.028, 8.793, 10.703], ["Al", 3.965, 6.407, 15.624], ["Cu", -0.002, 9.977, 14.647], ["Cu", 2.996, 9.976, 11.681], ["Cu", 0.002, 5.224, 14.646], ["Cu", 3.0, 5.223, 11.68], ["Al", 0.971, 4.015, 12.614], ["Al", 3.968, 4.014, 13.712], ["Al", 2.027, 11.185, 13.713], ["Al", 5.024, 11.186, 12.615], ["Al", 3.942, 6.389, 9.598], ["Al", 0.944, 6.39, 16.729], ["Al", 2.053, 8.81, 9.598], ["Al", 5.051, 8.811, 16.73], ["Al", 0.969, 11.214, 10.727], ["Al", 2.029, 3.986, 15.6], ["Al", 5.026, 3.985, 10.727], ["Al", 3.966, 11.215, 15.601], ["Cu", 2.997, 7.6, 17.663], ["Cu", 0.0, 7.6, 8.665], ["Cu", -0.022, 12.365, 14.623], ["Cu", 2.975, 12.364, 11.706], ["Cu", 0.022, 2.836, 14.622], ["Cu", 3.02, 2.835, 11.705], ["Al", 3.985, 11.226, 9.687], ["Al", 0.987, 11.226, 16.641], ["Al", 2.01, 3.974, 9.687], ["Al", 5.008, 3.974, 16.64], ["Cu", 2.974, 10.011, 17.615], ["Cu", -0.023, 10.011, 8.713], ["Cu", 3.021, 5.189, 17.615], ["Cu", 0.023, 5.189, 8.712], ["Al", 5.039, 6.391, 18.609], ["Al", 3.953, 8.809, 7.718], ["Al", 2.042, 6.391, 7.718], ["Al", 0.956, 8.809, 18.609], ["Al", 0.941, 13.593, 12.631], ["Al", 3.939, 13.593, 13.697], ["Al", 5.054, 1.607, 12.63], ["Al", 2.056, 1.607, 13.696], ["Al", 1.019, 1.592, 10.765], ["Al", 1.978, 13.608, 15.563], ["Al", 4.976, 13.608, 10.766], ["Al", 4.017, 1.592, 15.562], ["Al", 5.048, 11.223, 18.456], ["Al", 3.945, 3.977, 7.871], ["Al", 2.05, 11.223, 7.872], ["Al", 0.948, 3.977, 18.455], ["Cu", 3.002, 12.433, 17.594], ["Cu", 0.005, 12.434, 8.734], ["Cu", 2.992, 2.766, 17.593], ["Cu", -0.005, 2.767, 8.733], ["Al", 1.065, 8.821, 6.763], ["Al", 4.063, 8.821, 19.565], ["Al", 4.93, 6.379, 6.762], ["Al", 1.933, 6.379, 19.565], ["Al", 3.988, 1.541, 9.726], ["Al", 0.99, 1.541, 16.6], ["Al", 2.007, 13.659, 9.727], ["Al", 5.005, 13.659, 16.602], ["Cu", 2.949, 14.784, 11.734], ["Cu", -0.048, 14.784, 14.594], ["Cu", 3.046, 0.416, 11.733], ["Cu", 0.048, 0.416, 14.594], ["Al", 1.092, 3.903, 6.753], ["Al", 4.089, 3.903, 19.573], ["Al", 4.903, 11.297, 6.754], ["Al", 1.905, 11.297, 19.574], ["Cu", 0.0, 7.6, 20.786], ["Cu", 2.997, 7.6, 5.541], ["Cu", 3.018, 10.073, 5.729], ["Cu", 0.02, 10.074, 20.599], ["Cu", 2.978, 5.126, 5.728], ["Cu", -0.02, 5.127, 20.598], ["Al", 4.006, 13.726, 7.882], ["Al", 4.987, 1.474, 18.446], ["Al", 1.99, 1.474, 7.88], ["Al", 1.008, 13.726, 18.447], ["Al", 1.198, -1.004, 12.765], ["Al", 4.196, -1.004, 13.562], ["Al", 4.797, 16.204, 12.765], ["Al", 1.799, 16.204, 13.563], ["Cu", 2.963, 14.912, 17.528], ["Cu", -0.034, 14.913, 8.801], ["Cu", 3.032, 0.287, 17.526], ["Cu", 0.034, 0.288, 8.8], ["Al", 0.958, 6.322, 4.934], ["Al", 2.04, 8.878, 21.393], ["Al", 5.037, 8.877, 4.935], ["Al", 3.955, 6.323, 21.392], ["Al", 0.852, 15.946, 10.856], ["Al", 2.145, -0.746, 15.471], ["Al", 5.143, -0.746, 10.855], ["Al", 3.85, 15.946, 15.472], ["Al", 1.309, 13.886, 7.061], ["Al", 4.306, 13.886, 19.268], ["Al", 4.687, 1.314, 7.059], ["Al", 1.689, 1.314, 19.267], ["Cu", -0.051, 12.562, 20.366], ["Cu", 2.946, 12.56, 5.964], ["Cu", 0.051, 2.64, 20.363], ["Cu", 3.049, 2.638, 5.962], ["Al", 4.145, 16.116, 9.862], ["Al", 1.148, 16.116, 16.466], ["Al", 1.85, -0.916, 9.861], ["Al", 4.847, -0.916, 16.465], ["Al", 0.975, 11.309, 5.186], ["Al", 2.023, 3.891, 21.141], ["Al", 5.02, 3.891, 5.186], ["Al", 3.972, 11.309, 21.141], ["Al", 4.507, 6.263, 4.044], ["Al", 1.488, 8.937, 4.045], ["Al", 1.509, 6.263, 22.282], ["Al", 4.486, 8.937, 22.283], ["Cu", -0.149, 17.212, 14.77], ["Cu", 2.849, 17.211, 11.558], ["Cu", 0.149, -2.011, 14.769], ["Cu", 3.146, -2.012, 11.558]]}, "notes_on_the_results": {"doubts": ["An atom moved by 0.7 Å from the ideal cut, so this has partly rebuilt itself, and may no longer have the named faces or the crystal's packing."]}, "run_times": ["r²SCAN relaxation of a bulk crystal, in VASP, 2 runs (6 atoms): 89 to 274 s each on 16 vCPUs (AMD EPYC).", "r²SCAN bands of a bulk crystal, in VASP (6 atoms): 454 s on 32 vCPUs (AMD EPYC).", "PBEsol relaxation of a bulk crystal, in VASP, 2 runs (6 atoms): 40 to 126 s each on 16 vCPUs (AMD EPYC).", "PBEsol bands of a bulk crystal, in VASP (6 atoms): 163 s on 32 vCPUs (AMD EPYC).", "RPBE relaxation of a bulk crystal, in VASP, 2 runs (6 atoms): 39 to 134 s each on 16 vCPUs (AMD EPYC).", "RPBE bands of a bulk crystal, in VASP (6 atoms): 176 s on 32 vCPUs (Intel Xeon).", "PBEsol relaxation of a wire, in VASP, which ended unfinished, 3 runs (126 atoms): 18,005 to 24,112 s each on 32 vCPUs (AMD EPYC, Intel Xeon).", "PBEsol relaxation of a wire, in VASP, 2 runs (126 atoms): 6,280 to 6,714 s each on 32 vCPUs (AMD EPYC).", "relaxation in VASP, with no result as it passed its time limit: 43,204 s on 32 vCPUs (Intel Xeon).", "r²SCAN relaxation of a wire, in VASP, which ended unfinished (126 atoms): 21,958 s on 32 vCPUs (Intel Xeon).", "r²SCAN relaxation of a wire, in VASP (126 atoms): 18,963 s on 32 vCPUs (Intel Xeon).", "r²SCAN single point of a wire, in VASP, 2 runs (126 atoms): 20,328 to 24,798 s each on 32 vCPUs (Intel Xeon).", "r²SCAN bands of a wire, in VASP (126 atoms): 35,101 s on 32 vCPUs (Intel Xeon).", "r²SCAN single point of a bulk crystal, in VASP (6 atoms): 312 s on 16 vCPUs (AMD EPYC).", "PBEsol bands of a wire, in VASP (126 atoms): 15,045 s on 32 vCPUs (Intel Xeon).", "PBEsol single point of a bulk crystal, in VASP (6 atoms): 172 s on 16 vCPUs (AMD EPYC).", "RPBE bands of a wire, in VASP (126 atoms): 16,511 s on 32 vCPUs (Intel Xeon).", "RPBE single point of a bulk crystal, in VASP (6 atoms): 76 s on 16 vCPUs (Intel Xeon)."]}